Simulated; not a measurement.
{"formula": "SrSnSi3O9", "space_group": "P-6c2", "property": "point defect", "of": {"defect": "N on O's site", "site": ["O", "6k", 0.4157, 0.2852, 0.25]}, "method": {"name": "r²SCAN supercell at one k-point, searched from several starting structures in PBEsol, corrected for its size, and set against HSE06's band edges", "program": "VASP 6.6.1, with our DFT code for the band edges and the permittivity, and pydefect 0.10.1 for the correction", "known_error": "Twenty-four acceptors' levels were 0.26 eV from measured ones on average, and mostly too deep; formation energies were 0.5 eV off for Schottky and Frenkel pairs, nearly all in halides, and a like calculation of neutral oxygen vacancies was 0.8 eV off."}, "notes": ["N₂ and O₂ are taken as no richer than at 1000 K and 1 bar, and all else is at 0 K.", "The remaining notes are on the crystal's structure and ground state.", "The gap in r²SCAN is typically 20 to 30% too narrow, by our tests."], "caution": "Some of these results are doubtful; see the notes after them.", "values": {"host_band_gap_eV": 5.73, "stable_charges": [0, -1], "further_charges_may_be_stable": true, "transition_levels": [{"charges": "0/-1", "above_valence_band_eV": 2.78, "below_conduction_band_eV": 2.95}], "formation_energy_with_fermi_level_at_valence_band_top_eV": {"0": 3.24, "-1": 6.02}, "formation_energy_with_fermi_level_in_mid_gap_eV": 3.16, "growth_for_these_energies": {"favours_the_defect": "most", "chemical_potentials_from_elements_at_0_K_eV": {"N": -1.03, "O": -2.87}, "in_equilibrium_with": ["N₂ gas at 1000 K and 1 bar", "elemental Sn", "solid SiO₂ from the Materials Project", "solid SrSiO₃ from the Materials Project"]}, "unpaired_electrons": {"0": 1, "-1": 0}, "capture_of_a_carrier": {"charge_before": 0, "captures": "electron", "zero_phonon_line_eV": 2.95, "relaxation_energy_eV": 1.41, "mean_phonon_energy_meV": 84, "huang_rhys_factor": null, "classical_barrier_to_nonradiative_capture_eV": 0.42, "emission_peak_if_radiative_eV": 1.54, "emission_width_at_300_K_eV": 0.84}}, "structure": {"cell": {"a": 6.614, "c": 9.902}, "sites": [["Sr", "2a", 0, 0, 0], ["Sn", "2c", "1/3", "2/3", 0], ["Si", "6k", 0.4379, 0.0497, 0.25], ["O", "6k", 0.4157, 0.2852, 0.25], ["O", "12l", 0.0873, 0.3969, 0.1135]], "relaxed_in": "r²SCAN", "starting_structure": "a guess, made by putting other elements into another crystal's structure, and relaxing or resizing it with learned potentials"}, "ground_state": {"method": "r²SCAN", "program": "our DFT code", "energy_above_hull_meV_per_atom": 0, "magnetic_order": "none"}, "notes_on_the_results": {"notes": ["Charges from +1 to −1 were calculated, in a supercell of 84 atoms whose images lie 9.9 Å apart. There, at one mean-value k-point, away from Γ, VASP relaxed ten defect structures with PBEsol, and then, with r²SCAN, the best at each charge that the defect held. A relaxation stops, often at its first step in the second functional, once it is predicted to gain under 4 meV more in the first or 8 meV in the second, and that gain is counted. One that runs out of steps may have up to 50 meV left. The size correction (after Kumagai and Oba) uses a static permittivity of 7.2 to 7.6 by axis. Of two sites it is on the one that is lowest at a charge of −1, by 0.27 eV in PBEsol. Its other charges were started only there, and on another site its levels may differ.", "Aligned by the mean electrostatic potential, HSE06's valence-band top lies 0.86 eV below r²SCAN's, and its conduction-band bottom 0.28 eV above r²SCAN's, whose gap is 4.59 eV with the supercell's settings. These values leave out spin–orbit coupling, which hardly changes the ground state's gap. Unless it is said below, a deep level stays put while those edges move, so its depth changes by that edge's shift.", "At a charge of −1, it has 2 Si at 1.66 Å, where O had 2 Si at 1.63 Å. At a charge of 0, with one unpaired electron and 73% of the atoms' spin on one N, it has 2 Si at 1.72 Å, where O had 2 Si at 1.63 Å. At a charge of +1, it has 2 Si at 1.73 Å, where O had 2 Si at 1.63 Å.", "At a charge of 0 the defect can capture an electron from the conduction-band bottom, which frees 2.95 eV. The atoms then move, by 4.0 amu^½ Å in mass-weighted distance, and give 1.41 eV to phonons, so the emission peaks at 1.54 eV. Of that relaxation, 0.46 eV is the correction for the cell's size, mostly for the ions' polarisation beyond it. The motion and its forces are only those within the cell. By the forces that set off that motion, the phonons' mean energy is 84 meV, and so the Huang–Rhys factor is 17. That makes the band 0.81 eV wide at half its height in the cold, and 0.84 eV at 300 K. The two states' parabolas cross 0.42 eV up, which is the classical barrier to capture without light. Any error in HSE06's gap passes into these energies. Stiff modes rule the phonons' mean energy, and far softer ones the atoms' motion, so that Huang–Rhys factor can't be trusted. The electron is taken from its band's edge, though by this method it first traps itself in this crystal, by 0.42 eV, which would lower the zero-phonon line by as much. In our tests in GaN, this method's emission peaks were 0.15 to 0.9 eV too low.", "At a charge of +1, but for the move of the valence-band top to HSE06's, holes are bound hardly more deeply than in the perfect crystal, if at all, and may lie on the host. So that charge isn't counted. Whether a charge more positive than 0 is stable isn't known, since that turns on an energy that this method can't give.", "These numbers aren't settled, and are only for information. With the Fermi level at the valence-band top, the formation energy came out at 2.92 eV at a charge of +1. Counted from the valence-band top, the runs put the level (+1/0) at 0.33 eV.", "Only the nearest neighbours are listed, so longer bonds may be left out. HSE06 often makes so wide a gap too narrow, by a few tenths of an eV or, in the widest, by over 2 eV, so levels may lie further from one edge or both than is given, and one just inside the true gap may be missed. The edges' error also passes into the formation energies of charged states, and of those with a shallow or localised carrier."]}, "run_times": {"this_property": ["Our DFT code, r²SCAN single point (28 atoms, 48 k-points): 28 s on 4 vCPUs (Intel Xeon).", "Our DFT code, HSE06 single point with band energies (28 atoms, 18 k-points, bands at 1 k-point): 35 s on 16 vCPUs (AMD EPYC).", "Our DFT code, r²SCAN single point with band energies (28 atoms, 75 k-points, bands at 4 k-points): 21 s on 4 vCPUs (Intel Xeon).", "Our DFT code, r²SCAN DFPT Γ-point phonons, permittivity and Born charges with their ground state (28 atoms, 48 k-points, further k-points of its own for the field's response): 81 s on 16 vCPUs (AMD EPYC).", "pydefect, finite-size charge corrections, 11 runs: 3 to 4 s each on 4 vCPUs (AMD EPYC), summing to 36 s.", "Its runs, timed or not, include those on the perfect crystal, and any on an element, but not those behind its hull of competing phases."]}}